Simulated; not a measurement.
{"formula": "C15H11FN2O3S", "space_group": "P-1", "property": "effective masses", "method": {"name": "r²SCAN+rVV10 without spin–orbit coupling or phonons, as the bare bands' conductivity masses, averaged over each edge's carriers at 300 K", "program": "The DFT code and BoltzTraP2 26.3.1"}, "notes": ["A carrier's mass is the harmonic mean over directions.", "The distance to the next band is the least at one k-point, among the states within 0.1 eV of the edge.", "A density-of-states mass gives the effective density of states at 300 K, and can lie under the conductivity mass where a band isn't parabolic.", "Values are capped at 50 mₑ. A heavier mass is only rough, and the interpolation's noise can make it far too light.", "Coordinates of k are in the reciprocal axes of the conventional cell.", "The remaining notes are on the crystal's structure and ground state.", "In a crystal of molecules, the gap in r²SCAN+rVV10 was typically 35 to 45% narrower than by G₀W₀ in our tests."], "structure": {"cell": {"a": 7.589, "b": 8.01, "c": 11.313, "alpha": 86.56, "beta": 77.49, "gamma": 79.48}, "sites": [["C", "2i", 0.0005, 0.1601, 0.3585], ["C", "2i", 0.0698, 0.8605, 0.2991], ["C", "2i", 0.0932, 0.1228, 0.7387], ["C", "2i", 0.1198, 0.9995, 0.3458], ["C", "2i", 0.1656, 0.8294, 0.6812], ["C", "2i", 0.1972, 0.2792, 0.4436], ["C", "2i", 0.2119, 0.9657, 0.7286], ["C", "2i", 0.2888, 0.9879, 0.383], ["C", "2i", 0.2945, 0.3049, 0.1011], ["C", "2i", 0.3283, 0.1254, 0.4296], ["C", "2i", 0.323, 0.72, 0.9663], ["C", "2i", 0.397, 0.2187, -0.0006], ["C", "2i", 0.3863, 0.3804, 0.1707], ["C", "2i", 0.4239, 0.6331, 0.8634], ["C", "2i", 0.4145, 0.7956, 0.0361], ["H", "2i", 0.132, 0.23, 0.774], ["H", "2i", 0.1388, 0.5154, 0.5225], ["H", "2i", 0.1619, 0.7391, 0.2949], ["H", "2i", 0.1469, 0.316, 0.1233], ["H", "2i", 0.1757, 0.7272, 0.9917], ["H", "2i", 0.3423, 0.9515, 0.7555], ["H", "2i", 0.3475, 0.3936, 0.5306], ["H", "2i", 0.3116, 0.4506, 0.2502], ["H", "2i", 0.342, 0.8643, 0.1168], ["H", "2i", 0.3845, 0.8683, 0.3723], ["H", "2i", 0.4569, 0.1223, 0.4573], ["O", "2i", 0.1311, 0.5261, 0.8374], ["O", "2i", 0.2944, 0.6782, 0.661], ["O", "2i", 0.4319, 0.3985, 0.7111], ["N", "2i", 0.0389, 0.296, 0.4078], ["N", "2i", 0.2388, 0.4141, 0.4906], ["S", "2i", 0.3112, 0.5418, 0.7712], ["F", "2i", 0.3085, 0.1468, 0.9311]], "relaxed_in": "r²SCAN+rVV10", "starting_structure": "a measured one from the Crystallography Open Database"}, "values": {"electron_mass_mₑ": 4.8, "electron_masses_by_direction_mₑ": {"at 10° from a": 2.7, "at 17° from [01−1]": 4.6, "at 27° from the normal to the ac plane": 28}, "electron_density_of_states_mass_mₑ": 5.8, "effective_density_of_conduction_states_at_300_K_per_cm3": 3.5e+20, "conduction_bottom_at": "zone-boundary point k = (0, 0.5, 0)", "distance_to_the_next_conduction_band_eV": 0.11, "hole_mass_mₑ": 26, "hole_masses_by_direction_mₑ": {"at 2° from b": 9.8, "at 14° from a": "over 50", "at 7° from the normal to the ab plane": "over 50"}, "hole_density_of_states_mass_mₑ": 12, "effective_density_of_valence_states_at_300_K_per_cm3": 1e+21, "valence_top_at": "zone-boundary point k = (0.5, 0, 0)", "distance_to_the_next_valence_band_eV": 0.01}, "ground_state": {"method": "r²SCAN+rVV10", "program": "dft", "energy_above_hull_meV_per_atom": 273, "magnetic_order": "none"}, "notes_on_the_results": {"notes": ["Holes, whose edge lies at the zone-boundary point k = (0.5, 0, 0): 9.84 mₑ at 2° from b, 86 at 14° from a and 230 at 7° from the normal to the ab plane, with a harmonic mean of 25.5. Their density-of-states mass, with all bands and valleys, is 11.8 mₑ. At the edge's own wavevector, the next band lies 0.17 eV lower. Among the states within 0.1 eV of the edge, that vertical distance falls to about 0.01 eV.", "The remaining notes are on the crystal's structure and ground state.", "Its volume ends 7% smaller than in the measured structure from which it began. The calculation leaves out thermal and zero-point expansion."], "on_the_method": {"known_error": "We have no test on crystals of molecules or on bands as narrow as its electrons' and holes', whose masses depend strongly on the functional, and whose real carriers often hop as small polarons."}}, "run_times": {"this_property": ["r²SCAN+rVV10 single point with band energies, 5 runs (66 atoms, 18 k-points): from 11 s (bands at 1 k-point) to 1.8 min (bands at 320 k-points) on 16 vCPUs, summing to 4.3 min.", "BoltzTraP2, band interpolation and Boltzmann transport (66 atoms, 5 bands, 282 irreducible k-points): 4 s on 4 vCPUs (AMD EPYC).", "Together these used 70 vCPU-minutes."]}}